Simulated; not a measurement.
{"formula": "RbCaInCl6", "space_group": "P-31c", "property": "electric field gradients and quadrupole couplings", "method": {"name": "r²SCAN+rVV10", "program": "dft", "known_error": "In our tests on 74 crystals, 83 quadrupole couplings of various elements lay typically 10% from the measured ones, and within 25% four times in five, though small ones can be far off."}, "notes": ["The gradients are for atoms at rest. Vzz is the tensor's principal value of largest size. A coupling is the size of eQVzz/h, for the isotope's tabulated quadrupole moment Q (Stone, IAEA, INDC(NDS)-0833, 2021).", "Spin–orbit coupling is left out, which can move the gradients at and beside In. In our tests it moved some heavy elements' by next to nothing, and Bi's in Bi₂Se₃ by over half.", "The remaining notes are on the crystal's structure and ground state.", "The gap of a halide in r²SCAN+rVV10 is typically 25 to 35% too narrow, by our tests."], "structure": {"cell": {"a": 6.881, "c": 13.81}, "sites": [["Rb", "2b", 0, 0, 0], ["Ca", "2c", "1/3", "2/3", 0.25], ["In", "2d", "2/3", "1/3", 0.25], ["Cl", "12i", 0.0216, 0.3825, 0.643]], "relaxed_in": "r²SCAN+rVV10", "starting_structure": "a calculated one from the Alexandria database"}, "values": {"sites": {"Rb": {"Vzz_1e21_V_per_m2": -1.33, "asymmetry": 0.0, "isotope": "87Rb", "quadrupole_coupling_size_MHz": 4.31, "highest_NQR_line_MHz": 2.15}, "Ca": {"Vzz_1e21_V_per_m2": 0.77, "asymmetry": 0.0, "isotope": "43Ca", "quadrupole_coupling_size_MHz": 0.764, "highest_NQR_line_MHz": 0.164}, "In": {"Vzz_1e21_V_per_m2": -0.46, "asymmetry": 0.0, "isotope": "115In", "quadrupole_coupling_size_MHz": 8.53, "highest_NQR_line_MHz": 1.42}, "Cl": {"Vzz_1e21_V_per_m2": 10.4, "asymmetry": 0.39, "Vzz_axis": "towards a neighbouring In", "isotope": "35Cl", "quadrupole_coupling_size_MHz": 20.5, "highest_NQR_line_MHz": 10.5}}}, "ground_state": {"method": "r²SCAN+rVV10", "program": "dft", "energy_above_hull_meV_per_atom": 23, "magnetic_order": "none"}, "notes_on_the_results": {"notes": ["By Löwdin's projections, Cl's p orbital along the axis of Vzz holds 1.72 electrons, and the two across it 1.90 each on average. These counts move charge from anions to cations, so they compare only between sites with like neighbours, and to about 0.03 electron. In our tests an imbalance of under 0.2 electron followed the gradient poorly."]}, "run_times": {"this_property": ["r²SCAN+rVV10 single point with electric field gradients (18 atoms, 75 k-points): 9 s on 16 vCPUs (Intel Xeon).", "r²SCAN+rVV10 single point (18 atoms, 75 k-points): 18 s on 16 vCPUs (Intel Xeon).", "Together these used 7.2 vCPU-minutes."]}}